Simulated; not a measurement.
{"formula": "BaMg5Bi4", "space_group": "P-3m1", "property": "point defect", "of": {"defect": "K on Ba's site"}, "method": {"name": "r²SCAN+rVV10 supercell at one k-point, searched from several starting structures in PBEsol, corrected for its size, and set against HSE06's band edges", "program": "VASP 6.6.1, with our DFT code for the band edges and the permittivity, and pydefect 0.10.1 for the correction", "known_error": "Twenty-four acceptors' levels were 0.26 eV from measured ones on average, and mostly too deep; formation energies were 0.5 eV off for Schottky and Frenkel pairs, nearly all in halides, and a like calculation of neutral oxygen vacancies was 0.8 eV off."}, "notes": ["Charges from +1 to −1 were calculated, in a supercell of 60 atoms whose images lie 9.5 Å apart. There, at one mean-value k-point, away from Γ, VASP relaxed eight defect structures with PBEsol, and then, with r²SCAN+rVV10, the best at each charge that the defect held. A relaxation stops, often at its first step in the second functional, once it is predicted to gain under 4 meV more in the first or 8 meV in the second, and that gain is counted. One that runs out of steps may have up to 50 meV left. The size correction (after Kumagai and Oba) uses a static permittivity of 23 to 24 by axis.", "Only the nearest neighbours are listed, so longer bonds may be left out.", "The remaining notes are on the crystal's structure and ground state.", "Without spin–orbit coupling, the gap in r²SCAN+rVV10 of a compound of Pb, Bi or Po can be far wider than the real one, as it is in PbTe and Bi₂Te₃.", "With spin–orbit coupling a gap in r²SCAN+rVV10 is usually too narrow, so it needn't be nearer the real one than the gap without."], "structure": {"cell": {"a": 4.756, "c": 15.643}, "sites": [["Ba", "1a", 0, 0, 0], ["Mg", "1b", 0, 0, 0.5], ["Mg", "2d", "1/3", "2/3", 0.2048], ["Mg", "2d", "1/3", "2/3", 0.67], ["Bi", "2d", "1/3", "2/3", 0.3962], ["Bi", "2d", "1/3", "2/3", 0.8581]], "relaxed_in": "r²SCAN+rVV10", "starting_structure": "a calculated one, made by putting other elements into a structure from the Materials Project or the Crystallography Open Database and relaxing it with the learned potential PET-OMat"}, "values": {"host_band_gap_eV": 0.59, "stable_charges": [0, -1], "transition_levels": [{"charges": "0/-1", "above_valence_band_eV": 0.01, "below_conduction_band_eV": 0.58, "kind": "shallow acceptor"}], "formation_energy_with_fermi_level_at_valence_band_top_eV": {"0": 0.28, "-1": 0.29}, "formation_energy_with_fermi_level_in_mid_gap_eV": -0.01, "growth_for_these_energies": {"favours_the_defect": "most", "chemical_potentials_from_elements_at_0_K_eV": {"K": -1.54, "Ba": -2.93}, "in_equilibrium_with": ["the phases into which the crystal would decompose, in its place", "elemental Bi", "solid Mg₃Bi₂ from the Materials Project", "solid BaMg₂Bi₂ from the Materials Project", "solid KMg₄Bi₃ from our own calculations"]}}, "ground_state": {"method": "r²SCAN+rVV10", "program": "our DFT code", "energy_above_hull_meV_per_atom": 7, "magnetic_order": "none"}, "notes_on_the_results": {"notes": ["Aligned by the mean electrostatic potential, HSE06's valence-band top lies 0.15 eV below r²SCAN+rVV10's, and its conduction-band bottom 0.02 eV below r²SCAN+rVV10's, whose gap is 0.46 eV with the supercell's settings. Spin–orbit coupling is left out, and may narrow that gap by up to about 1 eV. Unless it is said below, a deep level stays put while those edges move, so its depth changes by that edge's shift.", "The level (0/−1) is shallow: no deeper state of its hole was found by a search that began in PBEsol, and a hydrogen-like model with a calculated band mass of 0.3 free-electron masses binds it by under 0.01 eV.", "At a charge of −1, it has 6 Bi at 3.53 Å and 6 Mg at 4.20 Å, where Ba had 6 Bi at 3.53 Å and 6 Mg at 4.22 Å.", "These energies put the crystal 7 meV per atom above its competing phases of other formulas, which is within the functional's error, so it is taken as level with them, which narrows the chemical potentials' range or fixes them.", "With the Fermi level less than 0.30 eV below the conduction-band bottom its energy is below zero, so it would form until it had pushed the Fermi level back."]}, "run_times": {"this_property": ["Our DFT code, r²SCAN single point, 2 runs (10 atoms): 6 s (36 k-points) and 8 s (144 k-points) on 4 vCPUs (AMD EPYC).", "Our DFT code, r²SCAN single point with band energies (10 atoms, 98 k-points, bands at 76 k-points): 11 s on 16 vCPUs (AMD EPYC).", "Our DFT code, r²SCAN single point with band energies, 3 runs (10 atoms, 98 k-points): from 8 s (bands at 5 k-points) to 12 s (bands at 26 k-points) on 4 vCPUs (AMD EPYC), summing to 31 s.", "Our DFT code, HSE06 single point with band energies (10 atoms, 72 k-points, bands at 1 k-point): 69 s on 16 vCPUs (AMD EPYC).", "Our DFT code, r²SCAN single point with band energies (10 atoms, 72 k-points, bands at 4 k-points): 5 s on 4 vCPUs (AMD EPYC).", "Our DFT code, r²SCAN DFPT Γ-point phonons, permittivity and Born charges with their ground state (10 atoms, 144 k-points, 1,125-point k-mesh for the density and further k-points of its own for the field's response): 2.6 min on 16 vCPUs (AMD EPYC).", "pydefect, finite-size charge corrections, 7 runs: 2 to 3 s each on 4 vCPUs, summing to 19 s.", "Its runs, timed or not, include those on the perfect crystal, and any on an element, but not those behind its hull of competing phases."]}}